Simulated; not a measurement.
{"material": "Two layers of CdI₂-type ZnI₂, parallel", "series": ["One layer on CdI₂-type ZnI₂, parallel, on a common lattice: the upper layer changes", "CdI₂-type ZnI₂ on one layer, parallel, on a common lattice: the lower layer changes", "Bilayers of one compound, octahedral (T), with a centre of inversion: the compound changes"], "method": "Plane-wave PAW DFT in VASP, with static nuclei and a dipole correction, for a free-standing stack. It's relaxed in r²SCAN+rVV10 at 480 eV and 9×9 k-points, and again in each of rev-vdW-DF2, optB86b-vdW and LDA, on that method's own lattice. The lattice is the lone layer's. HSE06-D3(BJ) gives single points on the r²SCAN+rVV10 structures, at 350 eV and 6×6 k-points. Levels are generalised Kohn–Sham ones, on the mesh and the lines of symmetry, or for HSE06 on its mesh and at the main method's edges and valleys. Spin–orbit coupling is left out unless it's named, and starts with spin were tried in r²SCAN+rVV10. Each layer's type of structure is assumed, and it may never have been made in that form. The whole upper layer is shifted along the cell's long diagonal, and at each shift only its mean place in the plane is held. Each stacking keeps its symmetry, which in the hollows is threefold. Barriers and stresses are read from a Fourier series through those energies and slopes. Real bilayers switch by moving their walls, so the barrier gives no coercive field. The FFT grids are set by hand, so that compared runs share them, and VASP warns wherever one is under its accurate size.", "definitions": "In the eclipsed stacking the facing anions lie over each other, and the hollow ones are a third and two thirds of the cell's long diagonal from it. A stacking's letters are its planes' sites from the bottom, with capitals for the anions and a space between layers. Two layers are parallel if the sites run the same way from the first plane of each to its second. The binding energy is against the layers alone on the same lattice, per area of one interface, and a spacing is between the facing planes of atoms.", "known_errors": ["Against measurements, r²SCAN+rVV10's mean absolute error, as a share of their mean, is 16% for the steps of BN's and four dichalcogenides' parallel stacks of 2 to 6 layers (chiefly Wang et al., arXiv:2108.07659, and Cao et al., arXiv:2407.20303; 14 values, mostly too low; 18% in changes between like cases, with 13 of 16 the right way; mark met); 2.8% for a BN bilayer's steps up to 1.7 GPa (arXiv:2609.30491; 5 values, mostly too high; 13% in changes between like cases, with 10 of 10 the right way; mark met); 6% for the splittings at K between the layers of WSe₂ (2 values; 36% in changes between like cases, with 1 of 1 the right way; mark met); 7% for bilayers' shear modes (10 values, mostly too low; 29% in changes between like cases, with 4 of 4 the right way; mark met); 6% for their breathing modes (7 values, mostly too low; 48% in changes between like cases, with 5 of 5 the right way; mark met); 51% for a shear wall's width in WS₂ (Weston et al., arXiv:1911.12664, who don't define it; 1 value, too high; mark missed); 0.3% for hexagonal layers' lattice constants, against their bulk crystals' (11 values, mostly too high; 2.2% in changes between like cases, with 53 of 53 the right way; mark met); 1.6% for the distances between layers' middles, against their bulk crystals' (13 values, mostly too high; 3.4% in changes between like cases, with 67 of 67 the right way; mark met). The marks are our own, and were set beforehand.", "Barriers and binding energies weren't checked against measurements. In an early sample of these bilayers, the bridge's energy differs from the RPA's by 6% (40 cases, and 30% at worst) in r²SCAN+rVV10, and by 77% (40 cases, mostly above, and 124% at worst) in HSE06-D3(BJ). Neither the RPA nor HSE06-D3(BJ) has its own spacings, on which that energy depends steeply.", "The LDA has no long-range dispersion. Its binding energies in an early sample of bilayers differ from r²SCAN+rVV10's by 34% (144 cases, mostly below, and 50% at worst).", "In an early sample, Quantum ESPRESSO differs from VASP by 7% (47 cases, mostly below, and at worst −9.9 against +1.9 mV) in the step, and 11% (56 cases, mostly below, and 18% at worst) in the bridge's energy. Each such percentage is the sum of the differences' sizes over the sum of the values'. A later case can differ by more than the sample's worst.", "A Janus layer's own step differs between the codes through Quantum ESPRESSO's potentials, which were made for PBE. In one MoSSe layer its step is 11% under VASP's with PseudoDojo's and 5% over with SG15's, while harder potentials move VASP's by under 2%.", "Band edges and gaps weren't checked against measurements. These methods' gaps, HSE06's included, are usually under a free layer's quasiparticle gap."], "doubts": ["Some of these results are doubtful; see the notes after them."], "layers_from_the_bottom": [{"layer": "CdI₂-type ZnI₂", "structure": "octahedral (T)", "r²SCAN+rVV10": {"own_lattice_constant_A": 4.033, "strain_percent": 0.0, "size_of_its_own_step_V": 0.0}}], "symmetry": "The pair has a centre of inversion at every shift, so no stacking has a dipole, and it isn't a sliding ferroelectric.", "lattice_constant_A": {"r²SCAN+rVV10": 4.033, "rev-vdW-DF2": 4.04, "optB86b-vdW": 4.03, "LDA": 3.941}, "binding_energy_in_the_lower_hollow_meV_per_A2": {"r²SCAN+rVV10": 12.69, "LDA": 8.25}, "stackings": {"first hollow": {"sites": "AbC AbC", "spacing_A": {"r²SCAN+rVV10": 3.58, "rev-vdW-DF2": 3.493, "optB86b-vdW": 3.494, "LDA": 3.372}, "upward_force_left_on_the_upper_layer_eV_per_A_per_cell": {"HSE06-D3(BJ)": -0.076}, "shear_mode_of_rigid_layers_per_cm": {"r²SCAN+rVV10": 11.8, "rev-vdW-DF2": 12.5, "optB86b-vdW": 12.5, "LDA": 13.4}, "breathing_mode_of_rigid_layers_per_cm": {"r²SCAN+rVV10": 23.5, "rev-vdW-DF2": 24.0, "optB86b-vdW": 24.2, "LDA": 25.1}, "gap_eV": {"r²SCAN+rVV10": 2.343, "rev-vdW-DF2": 1.826, "rev-vdW-DF2 with spin–orbit coupling": 1.551, "optB86b-vdW": 1.85, "LDA": 1.743, "HSE06": 2.91}, "valence_and_conduction_edges_against_the_vacuum_above_eV": {"r²SCAN+rVV10": [-6.34, -3.997], "rev-vdW-DF2": [-6.178, -4.352], "rev-vdW-DF2 with spin–orbit coupling": [-5.871, -4.319], "optB86b-vdW": [-6.128, -4.278], "LDA": [-6.028, -4.286], "HSE06": [-6.657, -3.747]}, "their_places": {"r²SCAN+rVV10": ["0.22 of the way from Γ to M, with 50% and 50% on the layers from the bottom", "M, with 50% and 50% on the layers from the bottom"], "rev-vdW-DF2 with spin–orbit coupling": ["Γ, with 50% and 50% on the layers from the bottom", "M, with 50% and 50% on the layers from the bottom"], "HSE06": ["0.22 of the way from Γ to M, with 50% and 50% on the layers from the bottom", "M, with 50% and 50% on the layers from the bottom"]}}, "second hollow": {"sites": "AbC BcA", "energy_over_the_first_hollow_meV_per_cell": {"r²SCAN+rVV10": 3.03, "LDA": 8.94, "HSE06-D3(BJ)": 4.71}, "spacing_A": {"r²SCAN+rVV10": 3.594, "rev-vdW-DF2": 3.521, "optB86b-vdW": 3.522, "LDA": 3.428}, "upward_force_left_on_the_upper_layer_eV_per_A_per_cell": {"HSE06-D3(BJ)": -0.072}, "shear_mode_of_rigid_layers_per_cm": {"r²SCAN+rVV10": 11.3, "rev-vdW-DF2": 11.5, "optB86b-vdW": 11.6, "LDA": 11.6}, "breathing_mode_of_rigid_layers_per_cm": {"r²SCAN+rVV10": 23.4, "rev-vdW-DF2": 23.9, "optB86b-vdW": 24.1, "LDA": 23.8}, "gap_eV": {"r²SCAN+rVV10": 2.209, "rev-vdW-DF2": 1.692, "rev-vdW-DF2 with spin–orbit coupling": 1.42, "optB86b-vdW": 1.72, "LDA": 1.585, "HSE06": 2.779}, "valence_and_conduction_edges_against_the_vacuum_above_eV": {"r²SCAN+rVV10": [-6.341, -4.132], "rev-vdW-DF2": [-6.176, -4.484], "rev-vdW-DF2 with spin–orbit coupling": [-5.87, -4.449], "optB86b-vdW": [-6.128, -4.408], "LDA": [-6.031, -4.446], "HSE06": [-6.657, -3.879]}, "their_places": {"r²SCAN+rVV10": ["0.22 of the way from Γ to M, with 50% and 50% on the layers from the bottom", "M, with 50% and 50% on the layers from the bottom"], "rev-vdW-DF2 with spin–orbit coupling": ["Γ, with 50% and 50% on the layers from the bottom", "M, with 50% and 50% on the layers from the bottom"], "HSE06": ["0.22 of the way from Γ to M, with 50% and 50% on the layers from the bottom", "M, with 50% and 50% on the layers from the bottom"]}}, "bridge": {"sites": "midway between the hollows", "energy_over_the_first_hollow_meV_per_cell": {"r²SCAN+rVV10": 14.69, "LDA": 18.39, "HSE06-D3(BJ)": 22.59}, "spacing_A": {"r²SCAN+rVV10": 3.7, "LDA": 3.525}, "upward_force_left_on_the_upper_layer_eV_per_A_per_cell": {"HSE06-D3(BJ)": -0.072}}, "eclipsed": {"sites": "AbC CaB", "energy_over_the_first_hollow_meV_per_cell": {"r²SCAN+rVV10": 66.85, "LDA": 61.35, "HSE06-D3(BJ)": 99.83}, "spacing_A": {"r²SCAN+rVV10": 4.244, "rev-vdW-DF2": 4.156, "optB86b-vdW": 4.145, "LDA": 4.109}, "upward_force_left_on_the_upper_layer_eV_per_A_per_cell": {"HSE06-D3(BJ)": -0.062}}}, "sliding_between_the_hollows": {"methods_agree_on_the_lower_hollow": "yes", "barrier_from_the_lower_hollow_meV_per_cell": {"r²SCAN+rVV10": 14.83, "LDA": 18.92}, "barrier_from_the_lower_hollow_meV_per_A2": {"r²SCAN+rVV10": 1.052, "LDA": 1.407}, "barrier_from_the_higher_hollow_meV_per_cell": {"r²SCAN+rVV10": 11.79, "LDA": 9.98}, "largest_shear_stress_out_of_the_lower_hollow_MPa": {"LDA": 276.0}}, "r²SCAN+rVV10_along_the_long_diagonal": {"shift_from_the_eclipsed_stacking_A": [0.0, 1.164, 2.329, 2.911, 3.493, 4.075, 4.657, 5.822], "energy_meV_per_cell": [66.85, 40.19, 0.0, 7.17, 14.69, 10.19, 3.03, 41.33], "spacing_A": [4.244, 3.921, 3.58, 3.638, 3.7, 3.655, 3.594, 3.939]}, "r²SCAN+rVV10_structure_in_the_first_hollow": {"cell_A": [[3.4931, -2.0167, 0.0], [3.4931, 2.0167, 0.0], [0.0, 0.0, 24.0]], "fractional_positions": {"I": "0.0000 0.0000 0.2902; 0.6667 0.6667 0.4254; 0.0000 0.0000 0.5746; 0.6667 0.6667 0.7098", "Zn": "0.3333 0.3333 0.3578; 0.3333 0.3333 0.6422"}}, "notes_on_the_results": {"doubts": ["In r²SCAN+rVV10 a smooth curve misses the calculated energies or slopes by over 5% of the barrier, so what is read from that curve is rough. r²SCAN+rVV10's curve is instead drawn through its energies alone, since its forces can ripple across the FFT grid."]}, "run_times": ["r²SCAN+rVV10 relaxation in VASP, 6 runs (3 to 6 atoms): 88 to 880 s each on 8 vCPUs (AMD EPYC).", "r²SCAN+rVV10 relaxation in VASP, 6 runs (6 atoms): 546 to 1,290 s each on 16 vCPUs (AMD EPYC, Intel Xeon).", "r²SCAN+rVV10 single point and bands in VASP, 2 runs (6 atoms): 165 to 260 s each on 16 vCPUs (AMD EPYC).", "r²SCAN+rVV10 single points in VASP, 2 runs (6 atoms): 748 to 848 s each on 8 vCPUs (AMD EPYC).", "rev-vdW-DF2 relaxation in VASP, 10 runs (3 to 6 atoms): 54 to 1,265 s each on 8 vCPUs (AMD EPYC, Intel Xeon).", "rev-vdW-DF2 single point and bands in VASP, 2 runs (6 atoms): 174 to 209 s each on 8 vCPUs (AMD EPYC, Intel Xeon).", "rev-vdW-DF2 single point and bands with spin–orbit coupling in VASP, 2 runs (6 atoms): 504 to 763 s each on 16 vCPUs (AMD EPYC, Intel Xeon).", "rev-vdW-DF2 single points in VASP, 2 runs (6 atoms): 216 to 310 s each on 8 vCPUs (AMD EPYC).", "optB86b-vdW relaxation in VASP, 10 runs (3 to 6 atoms): 61 to 1,003 s each on 8 vCPUs (AMD EPYC, Intel Xeon).", "optB86b-vdW single point and bands in VASP, 2 runs (6 atoms): 121 to 183 s each on 8 vCPUs (AMD EPYC).", "optB86b-vdW single points in VASP, 2 runs (6 atoms): 311 to 314 s each on 8 vCPUs (AMD EPYC).", "LDA relaxation in VASP, 10 runs (3 to 6 atoms): 27 to 621 s each on 8 vCPUs (AMD EPYC, Intel Xeon).", "LDA single point and bands in VASP, 2 runs (6 atoms): 224 to 229 s each on 8 vCPUs (AMD EPYC).", "LDA single points in VASP, 2 runs (6 atoms): 121 to 254 s each on 8 vCPUs (AMD EPYC).", "HSE06-D3(BJ) single point in VASP, 4 runs (6 atoms): 285 to 453 s each on 32 vCPUs (AMD EPYC, Intel Xeon).", "r²SCAN+rVV10 single points with spin in VASP, 2 runs (6 atoms): 674 to 818 s each on 8 vCPUs (AMD EPYC, Intel Xeon).", "r²SCAN+rVV10 single points of the layers, together and alone, in VASP, 2 runs (6 atoms): 365 to 408 s each on 8 vCPUs (AMD EPYC)."]}